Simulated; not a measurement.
{"fragment": "Hf(NH3)F3", "formula": "HfH3NF3", "face": "HfN(100)", "about": "Part of a network of reactions for the thermal atomic layer deposition of HfN on itself. The slab was cut from the crystal at rev-vdW-DF2's lattice (a = 4.529 Å), and is 6.9 Å thick, with its lowest 50% of atoms held and Hf and N outermost. In rev-vdW-DF2 it had the lowest surface energy of 6 endings with the film's own formula, of 6 low-index faces that aren't polar, each in its smallest cell. In rev-vdW-DF2's tests of this slab with Cl, CO and an adatom, a finer k-mesh than the energies' moved an energy of adsorption by up to 0.02 eV (1.1%), a wider cell (where the site was the same) by 0.01 eV (0.6%), and more held layers by 0.07 eV (3.0%), where the percentages are of those energies' mean size. Its low work function can bring the program's warning of density in the vacuum, but 7.5 Å more vacuum moved the energies of NH₃, NH₂ and Br by at most 0.001 eV (0.1% of their binding). Vibrations are taken on a rigid slab, so by the reduced mass the stretch of a bond to one of its N, other than H's, can be a quarter or more too low.", "method": "Plane-wave PAW DFT. rev-vdW-DF2 made the structures and vibrations, from starts that learned potentials proposed, and r²SCAN+rVV10, optB88-vdW and RPBE are single points on those structures. optB88-vdW is close kin to rev-vdW-DF2, so their agreement shows little, and RPBE has no dispersion, so it binds large fragments too weakly. A star marks what is adsorbed. Each fragment is alone in its cell on a clean face, where a film that grows is crowded and rough. Energies are electronic, with no zero-point energy unless they say so. The slab is Hf40N40, with its lowest 40 atoms held, in a cell of 1.03 nm² by 25 Å, with a dipole correction. Its k-mesh is 2×2 shifted for structures and 3×3 for energies, which are extrapolated from a Gaussian smearing of 0.2 eV. Each energy had a search for lower electronic states. rev-vdW-DF2's also tested for a magnet, and the other methods have spin only where it found one. Free molecules and solids were relaxed in rev-vdW-DF2 too, in cells and meshes of their own, and each method has one cutoff for them and the slab. Atoms count as bonded within 1.22 times the sum of their covalent radii plus 0.1 Å, and hollows of different stacking aren't told apart. Wavenumbers are with the slab held still, so by the reduced mass the stretch of a bond to one of its atoms is too low, by up to about half where that atom is much the lighter.", "search": "The learned potential PET-MAD relaxed 112 starts, which were made by docking it at random sites. It then tried 96 changes to the lowest. Another learned potential relaxed 144 more starts. DFT relaxed 3 of the proposed structures.", "known_errors": ["Against 9 binding energies of H, O and small molecules on Ru, Rh and Ir, derived from measurements, the mean absolute error was 0.33 eV (29% of the mean size) in rev-vdW-DF2, 0.49 (43%) in r²SCAN+rVV10, 0.33 (29%) in optB88-vdW and 0.29 (25%) in RPBE. In rev-vdW-DF2, all of them were too strong. RPBE's error is mostly that of NH₃ and two alkanes, which it binds too weakly or not at all. In rev-vdW-DF2, 7 differences between them of over 0.2 eV (0.61 on average) were 25% off, and 100% had the right sign. So rev-vdW-DF2 missed our pass mark (0.2 eV and 25%, with differences under 50% off and 85% right in sign). Trends between faces are barely tested. No measured case had a halogen, a precursor or a large ligand, or was on Mo or a compound.", "In all 26 whole reactions that were checked against tabulated enthalpies (of metal halides, carbonyls and RuO₄), all four methods put the way from the gaseous precursor to the film too far uphill, by a mean 1.6 to 1.9 eV a molecule (47% to 57% of the mean size). Their spread doesn't show this error, and how it's shared among the steps is unknown.", "A random 75 early fragments were searched again, about three times as hard and from another seed. In rev-vdW-DF2 that found a state over 0.1 eV lower (3% of a mean formation energy) in 6 of them, by at most 0.8 eV. The larger ones among them had had about 50 to 65 starts on PET-MAD, where later ones have 112."], "first_starts_that_became_something_else_on_PET-MAD": {"HfF3* + NH3*": 1}, "formation_energy_eV": {"reaction": "Hf(solid) + 3 HF(g) + NH3(g) → Hf(NH3)F3* + 1.5 H2(g)", "rev-vdW-DF2": -7.75, "r²SCAN+rVV10": -8.54, "optB88-vdW": -8.2, "RPBE": -6.4, "range": "2.14 eV, 28% of their mean size (0.79 eV without RPBE)", "signs": "agree"}, "in_rev-vdW-DF2": {"bonded": "Hf to 4 Hf and 1 N; F to 1 Hf (×3)", "bonds_to_the_slab_Å": {"Hf1–N(s)": [2.13], "Hf1–Hf(s)": [3.05, 3.2, 3.21, 3.34], "F2–Hf(s)": [2.15], "F3–Hf(s)": [2.29], "F4–Hf(s)": [2.29]}, "own_bonds_Å": {"Hf1–F2": 2.15, "Hf1–F3": 2.06, "Hf1–F4": 2.06, "Hf1–N5": 2.3, "N5–H6": 1.03, "N5–H7": 1.05, "N5–H8": 1.03}, "bader_charge_e": -0.51, "bader_charges_e": {"Hf1": 1.93, "F2": -0.78, "F3": -0.79, "F4": -0.79, "N5": -1.16, "H6": 0.37, "H7": 0.34, "H8": 0.37}, "work_function_eV": {"clean": 2.87, "with_it": 2.31}, "d_band_centre_of_the_bonded_atoms_when_clean_eV": 1.44, "largest_move_of_a_slab_atom_Å": 0.13, "wavenumbers_cm-1": "52 70 85 94 133 141 143 157 178 231 253 315 328 358 431 436 457 537 1112 1539 1539 2982 3319 3404", "structure_Å": "Hf1 0.00 0.00 2.13; F2 1.92 -0.96 2.07; F3 1.05 1.77 2.21; F4 -0.78 -1.90 2.21; N5 -1.25 0.63 3.96; H6 -0.90 1.39 4.56; H7 -2.01 1.01 3.35; H8 -1.65 -0.11 4.55; Hf(s) -1.93 0.97 -0.03; Hf(s) -0.89 -2.16 -0.06; Hf(s) 1.20 2.01 -0.06; Hf(s) 2.26 -1.13 -0.05; N(s) 0.20 -0.10 0.01"}, "run_times": ["a search for a fragment's poses with the learned potential PET-MAD (88 atoms): 712 s on 16 vCPUs (AMD EPYC).", "relaxations with a learned potential, and not DFT (88 atoms): 24 s on one shared H100.", "rev-vdW-DF2 relaxation of a slab, 4 runs (80 to 88 atoms): 41 to 815 s each on 16 vCPUs (AMD EPYC, Intel Xeon).", "rev-vdW-DF2 single point on a slab, with a search for lower electronic states, 3 runs (80 to 88 atoms): 50 to 641 s each on 16 vCPUs (AMD EPYC, Intel Xeon).", "r²SCAN+rVV10 single point on a slab, with a search for lower electronic states, 2 runs (80 to 88 atoms): 185 to 435 s each on 16 vCPUs (AMD EPYC, Intel Xeon).", "optB88-vdW single point on a slab, with a search for lower electronic states, 2 runs (80 to 88 atoms): 62 to 68 s each on 16 vCPUs (AMD EPYC).", "RPBE single point on a slab, with a search for lower electronic states, 2 runs (80 to 88 atoms): 60 to 107 s each on 16 vCPUs (AMD EPYC).", "rev-vdW-DF2 force constants of an adsorbate by finite differences in the DFT code, 2 runs (88 atoms): 416 to 612 s each on 16 vCPUs (AMD EPYC)."]}